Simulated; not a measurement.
{"formula": "Tb", "space_group": "P6_3/mmc", "property": "the elastic constants, and the bulk, shear and Young's moduli, in a hybrid", "method": {"name": "small strains in a hybrid, starting from the crystal as relaxed in r²SCAN0", "program": "dft", "run_in": "r²SCAN0", "by_quantity": ["elastic constant C₁₁, elastic constant C₁₂, elastic constant C₁₃, elastic constant C₃₃, elastic constant C₄₄, elastic constant C₆₆, isotropic Poisson's ratio, isotropic shear modulus, isotropic Young's modulus: r²SCAN0; perhaps far from converged in the k-mesh"], "in_general": "The crystal is strained slightly along each independent direction, in the hybrid that relaxed it and its own magnetic order. Each cell's atoms are relaxed on a coarse k-mesh, and r²SCAN's change of stress on a fine one corrects for that, except in a magnetic or correlated insulator, or where a strain nearly closes r²SCAN's gap. The moduli are Hill's means at 0 K. The DFT code relaxes the crystal and each strained cell's atoms, and gives the stresses. Our own scripts combine them and fit the constants.", "caveats": ["A hybrid's shear constants of a metal may be far from converged on this k-mesh, and any instability may be the mesh's. In one test in PBE0, C₁₁ − C₁₂ ran from −29 to +86 GPa over five meshes.", "Our PAW files hold the 4f electrons of Tb in the core, as those of a trivalent ion, so its 4f moments and levels are left out unless a method treats that shell by name."]}, "caution": "Some of these results are doubtful; see the notes after them.", "structure": {"cell": {"a": 3.639, "c": 5.906}, "sites": [["Tb", "2c", "1/3", "2/3", 0.25]], "relaxed_in": "r²SCAN0", "starting_structure": "a measured one from the Crystallography Open Database"}, "values": {"bulk_modulus_in_GPa": 43, "shear_modulus_in_GPa": 34, "Young's_modulus_in_GPa": 80}, "notes_on_the_results": {"notes": ["The DFT code strained the relaxed crystal in r²SCAN0. Its largest moment is 0.44 μB. Its stresses are corrected for a coarse k-mesh by runs of r²SCAN. r²SCAN has next to no gap there, so that correction is rough. With unscreened exchange a metal's shear constants may be further off. In our tests of HSE06 on six metals, a third fewer k-points along each axis of the coarse mesh moved the bulk modulus by up to 1% and the shear modulus by up to 17%. None of the six had moments, and a magnet's moduli may move more. HSE06 is poor for d metals. In a magnetic alloy or element, r²SCAN0 has several states of the d orbitals, and one of lower symmetry may lie below this one. In our tests in HSE06 one did in four of eight such metals, by 0.04 to 0.21 eV per atom.", "Elastic constants in GPa (atoms relaxed under strains of about 2%, x along a and y in the plane of a and b): C₁₁ = 91.7, C₁₂ = 27.1, C₁₃ = 14.2, C₃₃ = 96.3, C₄₄ = 31.5.", "A polycrystal, by Hill's mean: bulk modulus 43.4 GPa, shear modulus 33.8 GPa, Young's modulus 80.5 GPa, Poisson's ratio 0.19.", "Held at the hybrid's lattice and not its own, and with its atoms relaxed, r²SCAN gives a bulk modulus of 37.0 GPa and a shear modulus of 26.6 GPa."], "on_the_method": {"caveats": ["The DFT code strained the relaxed crystal in r²SCAN0. Its largest moment is 0.44 μB. Its stresses are corrected for a coarse k-mesh by runs of r²SCAN.", "r²SCAN has next to no gap there, so that correction is rough. With unscreened exchange a metal's shear constants may be further off. In our tests of HSE06 on six metals, a third fewer k-points along each axis of the coarse mesh moved the bulk modulus by up to 1% and the shear modulus by up to 17%.", "None of the six had moments, and a magnet's moduli may move more. HSE06 is poor for d metals. In a magnetic alloy or element, r²SCAN0 has several states of the d orbitals, and one of lower symmetry may lie below this one. In our tests in HSE06 one did in four of eight such metals, by 0.04 to 0.21 eV per atom."]}}, "run_times": {"this_calculation": ["r²SCAN relaxation in a fixed cell for the elastic constants, 5 runs (2 atoms, 6,776 k-points, spin-polarised): from 13 s (1 step) to 2.7 min (3 steps) on 16 vCPUs, summing to 4.8 min.", "r²SCAN0 relaxation in a fixed cell for the elastic constants, 5 runs (2 atoms, 847 k-points, spin-polarised, 1 step): 5.2 to 18 min each on 16 vCPUs, summing to 53 min.", "r²SCAN single point for the elastic constants, 17 runs (2 atoms, spin-polarised): from 8 s (847 k-points) to 37 s (6,776 k-points) on 4 vCPUs (AMD EPYC), summing to 5.1 min.", "r²SCAN single point for the elastic constants, 2 runs (2 atoms, 6,776 k-points, spin-polarised): 41 s each on 16 vCPUs (AMD EPYC).", "r²SCAN0 single point for the elastic constants, 2 runs (2 atoms, 1,176 k-points, spin-polarised): 5.3 to 9.3 min each on 16 vCPUs.", "r²SCAN0 single point for the elastic constants, unfinished (2 atoms, 1,176 k-points, spin-polarised): 5.0 h on 16 vCPUs (Intel Xeon).", "Together these used 100 vCPU-hours."]}}